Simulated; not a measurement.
{"formula": "Ca2PbTeO6", "space_group": "R3", "property": "refractive index and optical absorption", "method": {"name": "r²SCAN by independent particles, moved to HSE06's gap, without excitons, local fields, phonons or spin–orbit coupling", "program": "dft", "known_error": "In our tests on 54 crystals with direct gaps over 1.2 eV, it missed the refractive index measured below the gap by 3% on average, while Abbe numbers were about a quarter too high, and absorption near the edge was often only half the measured."}, "notes": ["If p, d or f levels of Pb and Te form a band edge, spin–orbit coupling mixes them, which can shrink the spread between polarisations.", "The onsets share the error of HSE06's gap. In our tests on 56 compounds of Tl, Pb or Bi, HSE06 without spin–orbit coupling missed the measured gap by 0.5 eV on average, and was usually too wide.", "Coordinates of k are in the reciprocal axes of the conventional cell.", "The remaining notes are on the crystal's structure and ground state.", "The gap in r²SCAN is typically 20 to 30% too narrow, by our tests.", "With spin–orbit coupling a gap in r²SCAN is usually too narrow, so it needn't be nearer the real one than the gap without."], "caution": "Some of these results are doubtful; see the notes after them.", "values": {"refractive_index_at_long_wavelengths": 1.99, "electronic_permittivity": 3.97, "refractive_index_at_589_nm": 2.05, "refractive_index_at_589_nm_by_polarisation": {"across c": 2.06, "along c": 2.03}, "birefringence_at_long_wavelengths": 0.033, "birefringence_at_589_nm": 0.029, "abbe_number": 22, "onset_of_direct_absorption_at_1_per_μm_eV": 3.98, "onset_above_band_gap_eV": 0.13, "onset_of_direct_absorption_at_10_per_μm_eV": 4.25, "direct_absorption_at_589_nm_per_μm": 0, "efficiency_of_an_ideal_solar_cell_0.5_μm_thick_by_direct_absorption_percent": 0.0}, "structure": {"cell": {"a": 5.749, "c": 15.561}, "sites": [["Ca", "3a", 0, 0, 0], ["Ca", "3a", 0, 0, 0.4813], ["Pb", "3a", 0, 0, 0.2169], ["Te", "3a", 0, 0, 0.6884], ["O", "9b", 0.0066, 0.738, 0.6077], ["O", "9b", 0.0128, 0.2924, 0.7516]], "relaxed_in": "r²SCAN", "starting_structure": "a calculated one from the Alexandria database"}, "ground_state": {"method": "r²SCAN", "program": "dft", "energy_above_hull_meV_per_atom": 71, "magnetic_order": "none"}, "notes_on_the_results": {"notes": ["Every transition is moved up by 0.77 eV, which makes the least direct gap 3.97 eV, as in HSE06. The band gap in HSE06 is 3.85 eV, and without phonons nothing is absorbed between the two.", "The transition across r²SCAN's least direct gap, at the zone-boundary point k = (0, 0, 1.5), is allowed: its Kane energy 2|p|²/m is 1.27 eV, as a mean over polarisations (0.00 across c and 3.8 along c).", "Some polarisation reaches 1 per μm at 3.97 eV, and at 4.22 eV all of them do, a spread of 0.25 eV. By axis, it is first reached at 4.22 eV across c and 3.97 eV along c.", "Up to 11 eV, the mean ε₂, smoothed by 0.1 eV, has 6 peaks, of which the lowest in energy and the most prominent are 3.9 at 4.4 eV, 4.4 at 5.6 eV, 4.5 at 6.2 eV and 5.1 at 9.6 eV.", "Spin–orbit coupling, which is left out, narrows the least direct gap by 0.15 eV, and may move the onsets by as much."]}, "run_times": {"this_property": ["HSE06 single point with band energies (10 atoms, 50 k-points, bands at 3 k-points): 30 s on 16 vCPUs (Intel Xeon).", "r²SCAN single point with independent-particle optics (10 atoms, 5×5×5 k-mesh, 85 bands, k·p interpolation between the k-points): 45 s on 4 vCPUs (Intel Xeon).", "r²SCAN single point with independent-particle optics (10 atoms, 5×5×5 k-mesh, 1 k-point for the optics, 27 empty bands): 19 s on 4 vCPUs (Intel Xeon).", "Together these used 12 vCPU-minutes."]}}